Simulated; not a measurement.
{"formula": "MnRhVSe4", "space_group": "P1", "property": "altermagnetism and spin splitting", "method": {"name": "r²SCAN", "program": "dft", "known_error": "Its classing of a given order agreed with a second analysis for all 137 antiferromagnets in our tests, so it is as sure as the calculated order and structure."}, "notes": ["In the calculated order, spins are opposed in all of the Mn–V pairs at 3.06 Å and in all of the Mn–Mn pairs at 3.71 Å. The real crystal's pattern can be another.", "The remaining notes are on the crystal's structure and ground state.", "r²SCAN can choose the wrong magnetic order, or give one to a crystal that really has none."], "caution": "The crystal's structure or ground state is in some doubt; see the notes after the results.", "structure": {"cell": {"a": 3.708, "b": 6.268, "c": 6.915, "alpha": 114.5, "beta": 104.82, "gamma": 92.74}, "sites": [["Mn", "1a", 0, 0, 0], ["Rh", "1a", 0.7085, 0.7319, 0.4823], ["V", "1a", 0.2866, 0.3027, 0.5057], ["Se", "1a", 0.0777, 0.4794, 0.2455], ["Se", "1a", 0.3399, 0.024, 0.7094], ["Se", "1a", 0.6387, 0.9865, 0.2741], ["Se", "1a", 0.8996, 0.5512, 0.7515]], "relaxed_in": "r²SCAN", "starting_structure": "a calculated one from the Open Quantum Materials Database"}, "values": {"is_altermagnet": false, "largest_spin_moment_within_a_sphere_μB": 4.19}, "ground_state": {"method": "r²SCAN", "program": "dft", "energy_above_hull_meV_per_atom": 42, "magnetic_order": "antiferromagnetic"}, "notes_on_the_results": {"notes": ["It isn't an altermagnet, since a translation takes one spin's atoms to the other's, which makes the two spins' bands the same at every k-point. None of the orders that were searched is one.", "The remaining notes are on the crystal's structure and ground state.", "The crystal's relaxation began in space group Cm with 7 atoms in the primitive cell, and didn't keep that symmetry.", "Against the structure on which the magnetic orders were first compared, the lowest one's relaxation strains the crystal by up to 2.8% and shifts atoms by up to 0.16 Å.", "Calculated moments can open a gap as narrow as this crystal's in one that is really a metal, as r²SCAN's do in TaSe₂, though a real gap may also be wider."]}}